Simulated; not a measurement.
{"material": "P6₂22 NbSi₂(0001) on Fm-3m CoSi₂(111)", "family": "joints between two conductors", "design": {"substrate": "CoSi2", "film": "NbSi2", "fit": 1}, "method": "One abrupt interface between two stoichiometric slabs in vacuum, at 0 K, with the film strained to the substrate. Indices are on the axes of each space group's standard setting. Each crystal was relaxed beforehand in r²SCAN+rVV10 in VASP. The learned potential PET-MAD ranked its faces and endings, and with D3 chose the arrangement, and but for magnetic metals and some other magnets set the film's thinning and inner displacements and each slab's far face, which DFT holds as they are. r²SCAN+rVV10 in our DFT code (PAW, 480 eV, dipole correction) relaxed up to 6 Å on each side of the interface, and the same atoms of each slab alone, for up to three pairs of endings. The values are those of the pair with the highest work of separation less the cost of its two cuts, which is the potential's less what the bare slabs gain in DFT.", "check_against_measurements": {"summary": "The works were compared with published values for 30 pairs. The 6 pairs of solid elements, whose values rest on estimated surface energies, were 0.27 J/m² off (root mean square), but the 24 of a metal on a carbide, nitride or boride, mostly measured as liquid drops and then raised by 28% (the median by which the solid metals' calculated surface energies exceed their liquids' measured surface tensions), were 1.3 J/m² too high on average, and their differences hardly beat predicting none (1.15 against 1.26 J/m²). The work functions of 41 faces, nearly all of elements, were 0.31 eV off, and 0.11 eV too low on average. Works between other compounds, and the distance, are unchecked. About a fifth of the library was added after this comparison: most of its magnets, ordered alloys and semimetals, every crystal of over 24 atoms, and those with Pr, Nd or a noble gas.", "properties": {"work of separation": {"bar": "missed, with an error in a change of 1.18 J/m², against a bar of 0.45 and 1.44 for predicting no change", "least_change_taken_as_resolved": "1.45 J/m²"}, "contact potential": {"bar": "missed, with an error in a change of 0.41 eV, against a bar of 0.30 and 0.82 for predicting no change", "least_change_taken_as_resolved": "0.45 eV"}}}, "warnings": ["Nothing tests how far the two crystals would react in time, or whether this interface could be grown. Other faces, endings or oxygen contents can give very different values."], "substrate": {"formula": "CoSi2", "space_group": "Fm-3m", "lattice_lengths_A": [5.308, 5.308, 5.308], "face": "(111)", "cells_in_the_ending": 1, "outer_planes_before_relaxing": "Si, Co at 0.8 Å, Si at 1.5 Å", "on_the_relaxed_bare_face": "each element's outermost atom lies at a depth of 0.0 Å for Si and 0.7 Å for Co", "bare_work_function_eV": 5.23}, "film": {"formula": "NbSi2", "space_group": "P6_222", "lattice_lengths_A": [4.785, 4.785, 6.576], "face": "(0001)", "cells_in_the_ending": 1, "outer_planes_before_relaxing": "NbSi₂, NbSi₂ at 2.2 Å", "on_the_relaxed_bare_face": "each element's outermost atom lies at a depth of 0.0 Å for Si and 0.1 Å for Nb", "note": "The lattice lengths are the unstrained crystal's, and the bare levels the strained film's.", "bare_work_function_eV": 4.23}, "fit": "4 cells of NbSi₂(0001) on 7 of CoSi₂(111), with [11-20] along [2-31], in 85.4 Å² and 156 atoms; the film is strained by +3.8% and +3.8% in the plane and −1.4% along its normal", "values": {"work_of_separation_J_per_m2": 3.06, "shortest_distance_across_A": 2.27, "contact_potential_eV": -0.99}, "standard_errors": {}, "definitions": {"work_of_separation_J_per_m2": "The energy to part the interface into two relaxed slabs, with the film still strained.", "shortest_distance_across_A": "The shortest distance between an atom of the substrate and one of the film.", "contact_potential_eV": "The film's work function less the substrate's, on the bare faces that join."}, "search": ["the learned potential PET-MAD, with D3's dispersion, relaxed 32 placings, and has a work of separation of 3.24 J/m² for this one", "CoSi₂ ends, before relaxing and in one cell of its face, in Si, Co at 0.8 Å, Si at 1.5 Å", "NbSi₂ ends, before relaxing and in one cell of its face, in NbSi₂, NbSi₂ at 2.2 Å", "NbSi₂ is chiral, and the search may have laid it in either hand"], "other_endings": [], "bonding": "shortest distance across 2.27 Å (Si–Si, the film's atom first); contacts within 1.17 times their covalent radii and 0.7 Å of both atoms' shortest: Si–Si 8.2 per nm² at 2.27–2.58 Å, Nb–Si 7.0 per nm² at 2.48–2.84 Å, Si–Co 7.0 per nm² at 2.49–2.77 Å, Nb–Co 7.0 per nm² at 2.79–3.19 Å", "structure": {"cell_A": [[-1.877, 9.751, 0.0], [-7.507, -6.501, 0.0], [0.0, 0.0, 38.4]], "symbols": "Si Co Si Si Co Si Si Co Si Si Co Si Si Co Si Si Co Si Si Co Si Si Co Si Si Co Si Si Co Si Si Co Si Si Co Si Si Co Si Si Co Si Si Co Si Si Co Si Si Co Si Si Co Si Si Co Si Si Co Si Si Co Si Si Co Si Si Co Si Si Co Si Si Co Si Si Co Si Si Co Si Si Co Si Nb Si Si Nb Si Si Nb Si Si Nb Si Si Nb Si Si Nb Si Si Nb Si Si Nb Si Si Nb Si Si Nb Si Si Nb Si Si Nb Si Si Nb Si Si Nb Si Si Nb Si Si Nb Si Si Nb Si Si Nb Si Si Nb Si Si Nb Si Si Nb Si Si Nb Si Si Nb Si Si Nb Si Si", "substrate_atoms": 84, "positions_from_the_learned_potential_A": [[-5.64, -1.08, 7.63], [-5.63, -3.25, 8.25], [-3.76, -2.17, 9.03], [-5.63, -3.25, 10.55], [-3.76, -2.17, 11.32], [-5.63, -1.08, 12.09], [-3.73, -2.18, 13.62], [-5.6, -1.11, 14.36], [-5.65, -3.26, 15.15], [-5.63, -1.1, 16.59], [-5.73, -3.29, 17.53], [-3.86, -2.23, 17.95], [-7.51, 2.17, 7.63], [-7.51, -0.0, 8.25], [-5.63, 1.08, 9.03], [-7.51, 0.0, 10.55], [-5.64, 1.08, 11.32], [-7.51, 2.17, 12.09], [-5.63, 1.08, 13.61], [-7.51, 2.2, 14.36], [-7.51, 0.0, 15.01], [-7.5, 2.17, 16.59], [-7.5, 0.01, 17.22], [-5.76, 1.03, 18.11], [-3.76, 2.17, 7.63], [-3.76, -0.0, 8.25], [-1.88, 1.08, 9.03], [-3.76, 0.0, 10.55], [-1.88, 1.08, 11.32], [-3.76, 2.17, 12.09], [-1.88, 1.08, 13.61], [-3.75, 2.15, 14.41], [-3.75, -0.01, 15.17], [-3.74, 2.12, 16.66], [-3.77, -0.04, 17.54], [-1.9, 1.08, 17.99], [-5.64, 5.42, 7.63], [-5.63, 3.25, 8.25], [-3.76, 4.33, 9.03], [-5.63, 3.25, 10.55], [-3.76, 4.33, 11.32], [-5.63, 5.42, 12.09], [-3.77, 4.32, 13.61], [-5.63, 5.41, 14.44], [-5.62, 3.23, 15.14], [-5.63, 5.41, 16.68], [-5.55, 3.17, 17.54], [-3.73, 4.44, 17.95], [-7.51, -4.33, 7.63], [-0.0, -0.0, 8.25], [-7.51, 4.33, 9.03], [-0.0, 0.0, 10.55], [-7.51, 4.33, 11.32], [-7.51, -4.33, 12.09], [-7.51, 4.36, 13.61], [-7.53, -4.34, 14.41], [-9.38, 3.26, 15.17], [-7.54, -4.35, 16.66], [-9.34, 3.25, 17.55], [-7.41, 4.26, 17.93], [-1.88, 5.42, 7.63], [-1.88, 3.25, 8.25], [-7.51, -2.17, 9.03], [-1.88, 3.25, 10.55], [-7.51, -2.17, 11.32], [-1.88, 5.42, 12.09], [-7.51, -2.17, 13.61], [-1.91, 5.4, 14.36], [-1.89, 3.25, 15.15], [-1.88, 5.42, 16.59], [-1.89, 3.27, 17.5], [-7.5, -2.03, 18.04], [-1.88, -1.08, 7.63], [-3.76, 6.5, 8.25], [-1.88, 7.58, 9.03], [-3.76, 6.5, 10.55], [-1.88, 7.58, 11.32], [-1.88, -1.08, 12.09], [-1.88, 7.59, 13.61], [-1.87, -1.07, 14.42], [-3.75, 6.52, 15.15], [-1.85, -1.07, 16.67], [-3.73, 6.58, 17.54], [-1.76, 7.49, 18.11], [-4.66, -3.3, 30.68], [-4.67, 4.17, 30.76], [-3.72, 7.11, 30.77], [-4.19, 5.64, 28.64], [-4.24, -1.9, 28.62], [-2.27, 3.42, 28.62], [-3.72, 3.2, 26.48], [-5.61, 5.3, 26.47], [-2.76, 5.97, 26.48], [-4.65, -3.3, 24.34], [-4.73, 4.26, 24.33], [-3.64, 7.02, 24.35], [-4.15, 5.64, 22.21], [-4.25, -1.9, 22.18], [-2.29, 3.43, 22.21], [-3.71, 3.17, 20.06], [-5.7, 5.43, 20.22], [-2.88, 5.91, 19.86], [-1.85, 4.82, 30.68], [-7.48, -3.96, 30.76], [-6.54, -1.01, 30.77], [-7.0, -2.49, 28.64], [-1.42, 6.22, 28.62], [-6.96, 5.05, 28.62], [-6.53, -4.93, 26.48], [-0.92, 3.68, 26.47], [-5.58, -2.16, 26.48], [-1.83, 4.83, 24.33], [-7.52, -3.82, 24.34], [-6.47, -1.12, 24.32], [-7.02, -2.49, 22.16], [-1.44, 6.24, 22.14], [-6.96, 5.03, 22.24], [-6.54, -4.87, 20.11], [-1.12, 3.79, 20.0], [-5.58, -2.32, 19.85], [-0.91, -0.05, 30.68], [-8.42, 0.92, 30.76], [-7.48, 3.86, 30.77], [-7.94, 2.39, 28.64], [-0.48, 1.35, 28.62], [-6.02, 0.17, 28.62], [-7.47, -0.05, 26.48], [-1.86, 8.55, 26.47], [-6.52, 2.72, 26.48], [-0.9, -0.06, 24.33], [-8.47, 1.02, 24.3], [-7.41, 3.72, 24.33], [-7.9, 2.38, 22.12], [-0.44, 1.39, 22.26], [-6.04, 0.15, 22.15], [-7.49, -0.1, 20.02], [-1.93, 8.86, 20.0], [-6.39, 2.89, 19.86], [-5.6, 1.57, 30.68], [-3.73, -0.71, 30.76], [-2.79, 2.24, 30.77], [-3.25, 0.76, 28.64], [-5.17, 2.97, 28.62], [-3.21, 8.3, 28.62], [-2.78, -1.68, 26.48], [-4.67, 0.43, 26.47], [-1.83, 1.09, 26.48], [-5.6, 1.57, 24.32], [-3.79, -0.62, 24.33], [-2.71, 2.13, 24.34], [-3.31, 0.78, 22.21], [-5.19, 2.99, 22.17], [-3.18, 8.27, 22.2], [-2.78, -1.67, 20.11], [-4.64, 0.2, 19.99], [-1.76, 1.05, 20.25]], "relaxed_positions_A": [[-5.64, -1.08, 7.63], [-5.63, -3.25, 8.25], [-3.76, -2.17, 9.03], [-5.63, -3.25, 10.55], [-3.76, -2.17, 11.32], [-5.63, -1.08, 12.09], [-3.73, -2.17, 13.63], [-5.61, -1.1, 14.38], [-5.65, -3.25, 15.17], [-5.63, -1.08, 16.62], [-5.72, -3.27, 17.55], [-3.85, -2.23, 18.0], [-7.51, 2.17, 7.63], [-7.51, -0.0, 8.25], [-5.63, 1.08, 9.03], [-7.51, 0.0, 10.55], [-5.64, 1.08, 11.32], [-7.51, 2.17, 12.09], [-5.63, 1.08, 13.62], [-7.5, 2.2, 14.37], [-7.51, 0.01, 15.04], [-7.5, 2.17, 16.6], [-7.51, 0.02, 17.27], [-5.75, 1.03, 18.17], [-3.76, 2.17, 7.63], [-3.76, -0.0, 8.25], [-1.88, 1.08, 9.03], [-3.76, 0.0, 10.55], [-1.88, 1.08, 11.32], [-3.76, 2.17, 12.09], [-1.88, 1.08, 13.62], [-3.75, 2.15, 14.4], [-3.76, -0.01, 15.18], [-3.75, 2.12, 16.65], [-3.77, -0.03, 17.57], [-1.9, 1.11, 18.04], [-5.64, 5.42, 7.63], [-5.63, 3.25, 8.25], [-3.76, 4.33, 9.03], [-5.63, 3.25, 10.55], [-3.76, 4.33, 11.32], [-5.63, 5.42, 12.09], [-3.78, 4.32, 13.62], [-5.63, 5.42, 14.43], [-5.62, 3.24, 15.16], [-5.63, 5.42, 16.68], [-5.56, 3.17, 17.55], [-3.74, 4.44, 17.95], [-7.51, -4.33, 7.63], [-0.0, -0.0, 8.25], [-7.51, 4.33, 9.03], [-0.0, 0.0, 10.55], [-7.51, 4.33, 11.32], [-7.51, -4.33, 12.09], [-7.51, 4.36, 13.62], [-7.52, -4.34, 14.41], [-9.37, 3.26, 15.2], [-7.55, -4.33, 16.67], [-9.33, 3.26, 17.59], [-7.41, 4.28, 17.96], [-1.88, 5.42, 7.63], [-1.88, 3.25, 8.25], [-7.51, -2.17, 9.03], [-1.88, 3.25, 10.55], [-7.51, -2.17, 11.32], [-1.88, 5.42, 12.09], [-7.51, -2.18, 13.62], [-1.91, 5.43, 14.36], [-1.89, 3.27, 15.14], [-1.88, 5.44, 16.59], [-1.91, 3.28, 17.45], [-7.51, -2.04, 18.06], [-1.88, -1.08, 7.63], [-3.76, 6.5, 8.25], [-1.88, 7.58, 9.03], [-3.76, 6.5, 10.55], [-1.88, 7.58, 11.32], [-1.88, -1.08, 12.09], [-1.89, 7.6, 13.62], [-1.87, -1.06, 14.43], [-3.75, 6.53, 15.17], [-1.84, -1.05, 16.69], [-3.73, 6.59, 17.57], [-1.76, 7.49, 18.17], [-4.64, -3.29, 30.76], [-4.65, 4.18, 30.85], [-3.71, 7.12, 30.85], [-4.17, 5.65, 28.72], [-4.22, -1.89, 28.7], [-2.25, 3.43, 28.7], [-3.7, 3.21, 26.56], [-5.59, 5.31, 26.56], [-2.75, 5.98, 26.56], [-4.63, -3.29, 24.4], [-4.72, 4.25, 24.4], [-3.6, 7.02, 24.42], [-4.14, 5.67, 22.28], [-4.23, -1.89, 22.23], [-2.28, 3.42, 22.25], [-3.69, 3.15, 20.07], [-5.64, 5.45, 20.27], [-2.88, 5.88, 19.89], [-1.83, 4.83, 30.76], [-7.46, -3.95, 30.85], [-6.52, -1.0, 30.85], [-6.99, -2.48, 28.72], [-1.4, 6.23, 28.7], [-6.94, 5.06, 28.7], [-6.51, -4.92, 26.56], [-0.9, 3.69, 26.56], [-5.56, -2.15, 26.56], [-1.82, 4.84, 24.39], [-7.53, -3.81, 24.42], [-6.44, -1.11, 24.38], [-7.01, -2.49, 22.21], [-1.41, 6.28, 22.19], [-6.94, 5.02, 22.29], [-6.53, -4.87, 20.17], [-1.1, 3.81, 20.05], [-5.61, -2.32, 19.88], [-0.89, -0.04, 30.76], [-8.4, 0.93, 30.85], [-7.46, 3.87, 30.85], [-7.92, 2.4, 28.72], [-0.46, 1.36, 28.7], [-6.0, 0.18, 28.7], [-7.45, -0.04, 26.56], [-1.84, 8.56, 26.56], [-6.5, 2.72, 26.56], [-0.88, -0.04, 24.4], [-8.46, 1.02, 24.37], [-7.38, 3.74, 24.4], [-7.88, 2.42, 22.17], [-0.44, 1.42, 22.31], [-6.05, 0.16, 22.19], [-7.48, -0.15, 20.06], [-1.92, 8.9, 20.03], [-6.38, 2.96, 19.88], [-5.58, 1.58, 30.76], [-3.71, -0.7, 30.85], [-2.77, 2.25, 30.85], [-3.23, 0.77, 28.72], [-5.16, 2.98, 28.7], [-3.19, 8.31, 28.7], [-2.76, -1.67, 26.56], [-4.66, 0.44, 26.56], [-1.81, 1.1, 26.56], [-5.58, 1.58, 24.37], [-3.79, -0.62, 24.4], [-2.68, 2.14, 24.4], [-3.31, 0.79, 22.25], [-5.15, 3.0, 22.21], [-3.15, 8.23, 22.25], [-2.74, -1.68, 20.15], [-4.67, 0.13, 20.05], [-1.74, 0.99, 20.3]], "largest_force_eV_per_A": 0.048}, "run_times": ["structure search with the learned potential PET-MAD and D3 (156 atoms): 209 s on 16 vCPUs (Intel Xeon).", "r²SCAN+rVV10 relaxation of a slab in our DFT code, 3 runs (72 to 156 atoms): 39 to 353 s each on 16 vCPUs (AMD EPYC, Intel Xeon).", "r²SCAN+rVV10 single point of a slab in our DFT code, 3 runs (72 to 156 atoms): 43 to 429 s each on 16 vCPUs (AMD EPYC, Intel Xeon)."]}